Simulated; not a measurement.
{"formula": "Ca4Al6O12Te", "space_group": "I-43m", "property": "Seebeck coefficient against doping and temperature", "of": {"carriers": "holes"}, "method": {"name": "Boltzmann equation at a constant relaxation time, on HSE06's bands with spin–orbit coupling, as our own script fitted them to its levels and r²SCAN's", "program": "The DFT code and BoltzTraP2 26.3.1"}, "notes": ["BoltzTraP2 interpolated the bands from 26 k-points that symmetry leaves distinct, and misses further points near the edges by about 1 meV.", "Each mass is that of one parabolic band with as many holes and the same conductivity or Seebeck coefficient.", "While one sign of carrier conducts, the coefficient depends on how the relaxation time changes with energy, and not on its length. The second set of values has scattering in proportion to the density of states, which in doped crystals missed measurements by more, nearly always falling short, and sometimes had the wrong sign.", "The highest power factor is sought among the dopings of 10¹⁷ to 10²¹ per cm³ that give the coefficient the carriers' own sign, and leave the Fermi level within 0.5 eV of the gap.", "Doping only moves the Fermi level in the static crystal's bands, which is crude at 10²¹ per cm³. Phonon drag and polarons are left out, and whether the crystal can be so doped or so heated isn't calculated.", "The remaining notes are on the crystal's structure and ground state.", "The gap in r²SCAN is typically 20 to 30% too narrow, by our tests.", "With spin–orbit coupling a gap in r²SCAN is usually too narrow, so it needn't be nearer the real one than the gap without."], "caution": "Some of these results are doubtful; see the notes after them.", "structure": {"cell": {"a": 9.161}, "sites": [["Ca", "8c", 0.1968, 0.1968, 0.1968], ["Al", "12d", 0.25, 0.5, 0], ["O", "24g", 0.1504, 0.1504, 0.4371], ["Te", "2a", 0, 0, 0]], "relaxed_in": "r²SCAN", "starting_structure": "a calculated one from the Materials Project"}, "values": {"net_doping_per_cm3": [1e+18, 1e+19, 1e+20, 1e+21], "seebeck_coefficient_microvolt_per_K": {"300 K": [777, 579, 380, 174], "600 K": [788, 590, 391, 185], "900 K": [792, 593, 394, 188]}, "seebeck_coefficient_with_scattering_by_density_of_states_microvolt_per_K": {"300 K": [787, 588, 390, 188], "600 K": [795, 597, 398, 192], "900 K": [797, 599, 400, 194]}, "conductivity_over_relaxation_time_1e18_per_ohm_m_s": {"300 K": [0.0014, 0.014, 0.14, 1.3], "600 K": [0.00084, 0.0084, 0.083, 0.76], "900 K": [0.00058, 0.0058, 0.057, 0.52]}, "fermi_level_below_the_valence_band_top_eV": {"300 K": [-0.2, -0.14, -0.08, -0.01], "600 K": [-0.43, -0.31, -0.19, -0.06], "900 K": [-0.66, -0.48, -0.3, -0.12]}, "conductivity_mass_in_electron_masses": {"300 K": [20, 20, 20, 22], "600 K": [34, 34, 34, 37], "900 K": [49, 49, 49, 54]}, "seebeck_mass_in_electron_masses": {"300 K": [9.0, 9.0, 8.9, 7.7], "600 K": [4.9, 4.9, 4.8, 4.2], "900 K": [3.4, 3.4, 3.3, 2.9]}, "highest_power_factor_over_relaxation_time_1e10_W_per_m_K2_s": {"300 K": 4.0, "600 K": 2.6, "900 K": 1.9}, "doping_at_that_power_factor_per_cm3": {"300 K": 8e+20, "600 K": 8e+20, "900 K": 8e+20}, "seebeck_coefficient_at_that_power_factor_microvolt_per_K": {"300 K": 200, "600 K": 203, "900 K": 206}, "gap_of_these_bands_eV": 3.98}, "ground_state": {"method": "r²SCAN", "program": "dft", "energy_above_hull_meV_per_atom": 0, "magnetic_order": "none"}, "notes_on_the_results": {"notes": ["The holes are so heavy that they may hop rather than move in bands, which the calculation assumes.", "The bands are r²SCAN's, corrected by a fit to HSE06's own levels at 29 k-points. Near the edges the fit misses a point that is left out of it by about 1 meV, on average.", "The bands have a gap of 3.98 eV, against a gap of 3.48 eV in r²SCAN with spin–orbit coupling.", "Within 0.3 eV of their top, the valence bands have maxima at Γ (one valley, shared by 2 bands)."], "on_the_method": {"known_error": "In our only tests with gaps over 1 eV in r²SCAN, on three oxides and TiCoSb, whose gaps reach 2.2 eV, it fell short of all 14 measured coefficients, typically by a third."}}, "run_times": {"this_property": ["r²SCAN+SOC single point with band energies, 4 runs (23 atoms, 3×3×3 k-mesh): from 18 s (bands at 4 k-points) to 56 s (bands at 32 k-points) on 16 vCPUs (AMD EPYC), summing to 2.0 min.", "Gaussian-process model of a hybrid's correction to the bands, 3 runs: 1 s each on 4 vCPUs (AMD EPYC), summing to 3 s.", "HSE06+SOC single point with band energies, 4 runs (23 atoms, 3×3×3 k-mesh, light settings): from 3.0 min (bands at 6 k-points) to 4.0 min (bands at 7 k-points) on 32 vCPUs (AMD EPYC), summing to 14 min.", "BoltzTraP2, band interpolation and Boltzmann transport (23 atoms, 8 bands, 26 irreducible k-points): 3 s on 4 vCPUs (AMD EPYC).", "BoltzTraP2, band interpolation and search for valleys (23 atoms, 8 bands, 26 irreducible k-points): 2 s on 4 vCPUs (AMD EPYC).", "Together these used 7.8 vCPU-hours."]}}